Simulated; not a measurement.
{"formula": "Ta2V3Cu", "space_group": "P6_3/mmc", "property": "plasma frequency and Fermi velocity", "method": {"name": "r²SCAN", "program": "The DFT code and BoltzTraP2 26.3.1", "known_error": "In our tests on 28 metals, its plasma frequencies missed the measured ones by 13% in the median and were mostly too high, most of all in the magnets Fe and FeSn, at 1.7 and 2.6 times the measured."}, "notes": ["BoltzTraP2 interpolated the bands from 1596 irreducible k-points. The sums over the Fermi surface are at 300 K, without spin–orbit coupling. The plasma frequency is Drude's, unscreened. All electrons are taken to have one mean free path λ, which isn't calculated. Correlations that make electrons heavier are left out."], "structure": {"cell": {"a": 4.919, "c": 8.331}, "sites": [["Ta", "4f", "1/3", "2/3", 0.0586], ["V", "6h", 0.8263, 0.6526, 0.25], ["Cu", "2a", 0, 0, 0]], "relaxed_in": "r²SCAN", "starting_structure": "a calculated one from the Materials Project"}, "values": {"plasma_frequency_eV": 2.89, "rms_fermi_velocity_1e5_m_per_s": 2.51, "resistivity_times_mean_free_path_1e-16_ohm_m2": 15.6, "lowest_plasma_frequency_eV": 2.8, "highest_plasma_frequency_eV": 3.05, "resistivity_times_mean_free_path_along_best_axis_1e-16_ohm_m2": 14.2, "resistivity_times_mean_free_path_along_worst_axis_1e-16_ohm_m2": 16.4}, "ground_state": {"method": "r²SCAN", "program": "dft", "energy_above_hull_meV_per_atom": 58, "magnetic_order": "none"}, "notes_on_the_results": {"notes": ["The plasma frequency is 2.80 eV in the ab plane and 3.05 along c, with a root mean square of 2.89. On their own k-mesh, these sums have 0.74 states per eV and atom at the Fermi level.", "The resistivity times λ is 16.4 × 10⁻¹⁶ Ω m² in the ab plane and 14.2 along c, with a harmonic mean of 15.6."]}, "run_times": {"this_property": ["r²SCAN single point with band energies (12 atoms, 320 k-points, bands at 56 k-points): 12 s on 4 vCPUs (AMD EPYC).", "r²SCAN single point with band energies, 9 runs (12 atoms, 320 k-points): from 7 s (bands at 120 k-points) to 30 s (bands at 675 k-points) on 16 vCPUs, summing to 2.2 min.", "BoltzTraP2, band interpolation and Boltzmann transport, 5 runs (12 atoms, 10 bands): from 4 s (56 irreducible k-points) to 25 s (1,596 irreducible k-points) on 4 vCPUs (Intel Xeon), summing to 47 s.", "Together these used 40 vCPU-minutes."]}}